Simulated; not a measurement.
{"formula": "CdIn2SnAs4", "space_group": "I-42m", "property": "electronic permittivity and Born charges", "method": {"name": "HSE06 perturbation theory, with the ions held, on the structure from r²SCAN+rVV10", "program": "dft", "known_error": "In our tests of HSE06 on 19 crystals without moments, the electronic permittivity was typically 2% from the measured one, and at worst 35% too low."}, "notes": ["HSE06, or a U, can also open a gap in a crystal that is really a metal, and an insulator's response then doesn't apply to it.", "The structure's stability wasn't tested in HSE06.", "The remaining notes are on the crystal's structure and ground state.", "The ground state's two gaps alone don't show whether spin–orbit coupling has inverted the bands."], "caution": "Some of these results are doubtful; see the notes after them.", "values": {"electronic_permittivity": null, "refractive_index": null, "principal_refractive_indices": null, "birefringence": null, "reflectance_below_the_gap": null, "electronic_polarisability_Å3_per_formula_unit": null, "electronic_permittivity_tensor": null, "born_charges_e": null}, "structure": {"cell": {"a": 6.1, "c": 12.062}, "sites": [["Cd", "2a", 0, 0, 0], ["In", "4d", 0, 0.5, 0.25], ["Sn", "2b", 0, 0, 0.5], ["As", "8i", 0.2481, 0.2481, 0.3757]], "relaxed_in": "r²SCAN+rVV10", "starting_structure": "a calculated one, made by putting other elements into a structure from the Materials Project or the Crystallography Open Database and relaxing it with the learned potential PET-OMat"}, "ground_state": {"method": "r²SCAN+rVV10", "program": "dft", "energy_above_hull_meV_per_atom": 1, "magnetic_order": "none"}, "notes_on_the_results": {"notes": ["The numbers that follow are only as calculated, and are too unsure to count as results. The response to a field didn't converge with the k-points of our usual mesh, and no finer one was run.", "Electronic permittivity ε∞, with the ions held: 11.31 in the plane of a and b and 11.89 along c, with a mean of 11.50. Well below the gap and above the vibrations, the mean gives a refractive index of 3.392, and the birefringence is 0.085, with the higher index for a field along c.", "Born charges in e, as means over directions: Cd +2.33, In +2.65, Sn +2.29, As −2.48.", "The crystal has no gap in r²SCAN+rVV10, and a separate run found one of 0.34 eV in HSE06. Band gap in HSE06, with spin–orbit coupling: 0.24 eV, against 0.34 eV without it.", "Where the gap without exact exchange is narrow or closed, as it is here, HSE06's electronic permittivity can be far off.", "The remaining notes are on the crystal's structure and ground state.", "The ground state's bands, in r²SCAN+rVV10, touch or overlap only slightly, and that functional can close a real gap."]}, "run_times": {"this_property": ["HSE06 single point (8 atoms, 32 k-points): 24 s on 16 vCPUs (AMD EPYC).", "HSE06 DFPT permittivity and Born charges with their ground state (8 atoms, 32 k-points): 16 min on 16 vCPUs (AMD EPYC).", "Together these used 4.3 vCPU-hours."]}}